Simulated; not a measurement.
{"formula": "Sc5Bi4", "space_group": "I4/m", "property": "Bader charges", "method": {"name": "r²SCAN+rVV10, with Bader's analysis of the density", "program": "our DFT code", "known_error": "In our tests on over 100 crystals, our DFT code's and VASP's mean charges of an element differed by 0.01 e in the median, and by about 0.3 e at most, in perchlorates, where our DFT code's match a calculation with all the electrons."}, "notes": ["Sites are numbered by element in the order of the structure's list, and are given only where an element's atoms differ by 0.05 e or more.", "A Bader charge is not an oxidation state: in a salt it's usually smaller, and in an alloy it also counts how the atoms share the space.", "Our own script averages the atoms' charges, and gives any maximum of the density on a bond between two like atoms of a non-metal or metalloid to those atoms.", "Electrons between the atoms, as in an electride, count as an atom's unless the density has a maximum there.", "The values leave out spin–orbit coupling."], "caution": "The crystal's structure or ground state is in some doubt; see the notes after the results.", "structure": {"cell": {"a": 11.248, "c": 4.193}, "sites": [["Sc", "2a", 0, 0, 0], ["Sc", "8h", 0.2994, 0.3902, 0], ["Bi", "8h", 0.0726, 0.2601, 0]], "relaxed_in": "r²SCAN+rVV10", "starting_structure": "a calculated one from the Alexandria database"}, "values": {"mean_charges_e": {"Sc": 1.36, "Bi": -1.69}, "charges_of_unlike_sites_e": {"Sc1": 1.18, "Sc2": 1.4}, "mean_basin_volumes_Å3": {"Sc": 14.4, "Bi": 48.3}}, "ground_state": {"method": "r²SCAN+rVV10", "program": "our DFT code", "energy_above_hull_meV_per_atom": 112, "magnetic_order": "ferromagnetic", "kind_of_order_is_decided_in_this_method": false}, "notes_on_the_results": {"notes": ["The remaining notes are on the crystal's structure and ground state.", "The magnetic order is undecided, since the lowest states are too close to rank with confidence. DFT often gives a metal weak moments that the real one lacks, so this one's may not be real."]}, "run_times": {"this_property": ["Our DFT code, r²SCAN+rVV10 single point with Bader charges (9 atoms, 375 k-points, spin-polarised): 37 s on 16 vCPUs (AMD EPYC)."]}}